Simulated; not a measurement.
{"formula": "KGe3TaO9", "space_group": "P-6c2", "property": "orbital make-up of the electronic states", "method": {"name": "r²SCAN, with Löwdin's projections of the states", "program": "our DFT code", "known_error": "In our tests on 61 crystals, our DFT code and VASP agreed within 0.05 eV on a centre and 1 point on a share nine times in ten, but another choice of orbitals often changes a share by 10 to 60% of itself, and typically moves a centre by 0.1 eV, or by 0.3 for an early metal's d and 0.7 for a metal's p."}, "notes": ["Our DFT code projects the states on free atoms' orbitals, made orthogonal by Löwdin's method, and our own script averages over energy, so counts and shares are approximate.", "A shell's centre is the mean energy of the middle 80% of its filled states, over all its element's atoms, and its marks are the means around their 10% and 90% points. Its count includes its share of the bonds, so a formally empty shell has one too.", "What a shell has below the lowest energy that is counted, as in the 2s bands of N, O and F, is left out, so its count can be short.", "Energies are from the valence-band top, and states are counted down to −12 eV, or −17 for K 3p and Ge 4s. A shell may have gaps between its marks, so its centre is a mean and needn't be a level. Weight in a distant band can pull a mark far out, and the centre too.", "The shares of the highest filled and the lowest empty state are means over any states that are degenerate with them. Those within 0.3 eV can differ, since a flatter band nearby can outweigh that state.", "The rest of the states lies in shells that aren't named, such as most elements' outer s, or in no orbital, as between the atoms. At the lowest empty state it is so large that the named shells are a poor description. Most metals' empty p shells aren't projected on, so their neighbours' counts and shares take in part of that weight.", "These states are calculated without spin–orbit coupling, which would split Ta 5d.", "The remaining notes are on the crystal's structure and ground state.", "In a wide-gap oxide of Ti, V, Nb, Ta, Mo or W, the gap in r²SCAN is typically 0 to 15% below the measured edge of absorption, by our tests."], "values": {"filled_shells": {"K 3p": {"electrons_per_atom": 6.0, "centre_eV": -10.92, "lower_mark_eV": -11.0, "upper_mark_eV": -10.9}, "Ge 4s": {"electrons_per_atom": 0.5, "centre_eV": -7.31, "lower_mark_eV": -8.0, "upper_mark_eV": -4.9}, "Ge 4p": {"electrons_per_atom": 0.9, "centre_eV": -4.0, "lower_mark_eV": -5.7, "upper_mark_eV": -1.8}, "Ta 5d": {"electrons_per_atom": 2.3, "centre_eV": -3.48, "lower_mark_eV": -5.8, "upper_mark_eV": -1.9}, "O 2p": {"electrons_per_atom": 5.0, "centre_eV": -2.16, "lower_mark_eV": -5.5, "upper_mark_eV": -0.4}}, "shares_within_0.3_eV_of_the_valence_band_top_percent": {"O 2p": 98, "the rest": 1}, "shares_within_0.3_eV_of_the_conduction_band_bottom_percent": {"Ta 5d": 30, "Ge 4s": 25, "O 2p": 13, "Ge 4p": 3, "the rest": 28}, "shares_of_the_highest_filled_state_percent": {"O 2p": 99, "the rest": 1}, "shares_of_the_lowest_empty_state_percent": {"Ge 4s": 28, "Ta 5d": 20, "O 2p": 10, "Ge 4p": 1, "the rest": 41}}, "structure": {"cell": {"a": 6.99, "c": 10.215}, "sites": [["K", "2a", 0, 0, 0], ["Ge", "6k", 0.4485, 0.0429, 0.25], ["Ta", "2c", "1/3", "2/3", 0], ["O", "6k", 0.4013, 0.2676, 0.25], ["O", "12l", 0.1066, 0.429, 0.1099]], "relaxed_in": "r²SCAN", "starting_structure": "a measured one from the Crystallography Open Database"}, "ground_state": {"method": "r²SCAN", "program": "our DFT code", "energy_above_hull_meV_per_atom": 12, "magnetic_order": "none"}, "notes_on_the_results": {"notes": ["The highest energy at which K 3p holds most of the states is −10.83 eV, and the next band begins 2.80 eV above that."]}, "run_times": {"this_property": ["Our DFT code, r²SCAN single point with density of states (28 atoms, 48 k-points, 486-point k-mesh for the density of states): 39 s on 16 vCPUs (AMD EPYC)."]}}